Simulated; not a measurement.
{"title": "The resistivity that dilute Cl adds to ZrAl", "method": "Plane-wave PAW DFT in our DFT code, at 570 eV with a Fermi–Dirac smearing of 0.1 eV. In a small cell of 64 sites, r²SCAN relaxed each defect from one or more shaken starts with no symmetry, and the lowest end was searched for lower electronic and magnetic states in each functional but LAK, which is run without spin, and only where r²SCAN finds no moment. A moment that gains under 0.01 eV is dropped. That form, and up to two within 0.2 eV of it, were then relaxed with their symmetry held in a large cell of 192 sites at the crystal's own lattice, which chose between them. The resistivity is that of a lone defect in the infinite metal, to all orders in the large cell's self-consistent potential (on 3×3×3 k-points), and is averaged over its equivalent sites and orientations. One at.% is one defect for each 100 of the crystal's atoms. At the Zr site, a separate search in that small cell began with the guest in holes beside the empty site, or in the place of an unlike neighbour that had moved onto it. A few of its lowest new ends were further starts, and were ranked in the large cell too. One is taken if it's lower by about 0.02 eV or more. At the Zr site, a lower form of another sort, with the guest well off that site or a host atom off its own, is given separately, as a pair. Its gain is from the final runs, while the energies of the next lowest ends are the relaxations', so the two can differ. PBEsol, RPBE and LAK take the same structure, scaled to their own volume of the crystal. It's the cold, dilute limit, with no phonons, clusters or Kondo effect, and with no spin–orbit coupling unless that is named.", "our tests": "In our r²SCAN tests on about ten symmetric defects in six good metals, a denser mesh or a smearing of 0.04 eV changed the resistivity by at most 2%, and a cell of half the size by at most 4% (or 5% for one very weak scatterer). On 28 impurities' places, about twice as many fresh starts of the same kinds found nothing lower by more than about 0.01 eV, but other kinds of start often did. The functionals' spread is no bound on the error. Every guest between the sites also had a separate search, which began with it in a host atom's place. That found a lower form for about one in twelve, all in compounds, and their records give that form or tell of it. About half of all the guests between the sites also had a wider search in VASP, which led to a form lower than ours for about 4% of them, so some of the rest probably have one too. Where H, B, C, N, O, F, P, S, Cl or Ar stands for a host atom, it was also searched from farther off that site. That found a lower form or pair at about one site in five, as their records say. Other guests had that search only in a few roomy hosts. About 600 of the searched sites also had a wider search in VASP, which led to a still lower form or pair at about 4% of them, so some of the rest probably have one too.", "lab check": "This method passed its lab check on elemental metals. The main method differed from the measured residual resistivities of 67 solutes and vacancies, in 12 elemental metals, by 30% on average, where our limit for passing is 35%. The 6 vacancies were off by a factor of 1.6 on average (5 too high), and the 12 solutes in cobalt by a factor of 1.6 on average (11 too low). The worst was a magnetic solute, too low by a factor of 4.9 in r²SCAN, but within a quarter in three other functionals. The main method differed from 6 less certain values, among them Ru's only two, by a factor of 2.3 on average. We found no measurement for Rh, Ir or a compound.", "host": {"formula": "ZrAl", "structure": "CrB type", "space group": "Cmcm (63)", "a, b and c in r²SCAN, Å": [3.37, 10.904, 4.275]}, "defects": [{"defect": "Cl between the sites", "the added resistivity in the dilute limit, in µΩ·cm per at.%, as a mean over directions": {"r²SCAN": 26.6, "PBEsol": 26.8, "RPBE": 27.0, "LAK": 27.0}, "the methods' range, as % of their mean": 1, "that resistivity along each axis, in r²SCAN": {"a": 11.2, "b": 35.2, "c": 33.6}, "that resistivity from the small cell, in r²SCAN": {"relaxed": 25.7}, "the relaxed defect, in r²SCAN": {"nearest atoms' distances from it, Å (and those of their sites in the perfect crystal)": ["2 Zr at 2.42 (2.16)", "2 Zr at 2.45 (2.36)", "2 Al at 2.51 (2.13)"], "largest move of a host atom, Å": 0.43, "swelling of the crystal at a fixed number of sites, Å³, from the stress": 15.5}, "search": {"starts": 4, "of which ended in this form": 4}}, {"defect": "Cl bound to a vacancy on the Zr site", "the added resistivity in the dilute limit, in µΩ·cm per at.%, as a mean over directions": {"r²SCAN": 41.5, "PBEsol": 42.0, "RPBE": 41.7, "LAK": 41.5}, "the methods' range, as % of their mean": 1, "that resistivity along each axis, in r²SCAN": {"a": 19.6, "b": 59.0, "c": 45.9}, "that resistivity from the small cell, in r²SCAN": {"relaxed": 41.3, "with the host's atoms left on their sites": 37.9}, "the relaxed defect, in r²SCAN": {"nearest atoms' distances from it, Å (and those of their sites in the perfect crystal)": ["1 Al at 2.60 (2.37)", "2 Zr at 2.63 (2.62)", "1 Zr at 2.64 (2.65)", "2 Al at 2.88 (2.85)"], "largest move of a host atom, Å": 0.26, "distance from the site's middle, Å": 1.09, "swelling of the crystal at a fixed number of sites, Å³, from the stress": 1.6}, "search": {"starts": 2, "of which ended in this form": 2}, "doubts": ["Some of these results are doubtful; see the notes after them."], "notes_on_the_results": {"doubts": ["In r²SCAN it's only metastable, since the same atoms are 0.88 eV lower as a pair: Cl at a vacancy of Al, near Al on the Zr site."]}}, {"defect": "Cl bound to a vacancy on the Al site", "the added resistivity in the dilute limit, in µΩ·cm per at.%, as a mean over directions": {"r²SCAN": 27.7, "PBEsol": 28.4, "RPBE": 27.7, "LAK": 27.1}, "the methods' range, as % of their mean": 5, "that resistivity along each axis, in r²SCAN": {"a": 11.6, "b": 35.3, "c": 36.2}, "that resistivity from the small cell, in r²SCAN": {"relaxed": 27.8, "with the host's atoms left on their sites": 20.8}, "the relaxed defect, in r²SCAN": {"nearest atoms' distances from it, Å (and those of their sites in the perfect crystal)": ["1 Zr at 2.44 (2.11)", "4 Zr at 2.63 (2.73)"], "largest move of a host atom, Å": 0.32, "distance from the site's middle, Å": 0.83, "swelling of the crystal at a fixed number of sites, Å³, from the stress": 2.0}, "search": {"starts": 2, "of which ended in this form": 2}}], "lower pairs": [{"defect": "Cl at a vacancy of Al, near Al on the Zr site", "the added resistivity in the dilute limit, in µΩ·cm per at.%, as a mean over directions": {"r²SCAN": 56.8, "PBEsol": 57.8, "RPBE": 57.5, "LAK": 56.3}, "the methods' range, as % of their mean": 3, "its energy less that of Cl bound to a vacancy on the Zr site, which has the same atoms, eV": {"r²SCAN": -0.88, "PBEsol": -0.93, "RPBE": -0.73}, "that resistivity along each axis, in r²SCAN": {"a": 25.0, "b": 73.1, "c": 72.3}, "that resistivity from the small cell, in r²SCAN": {"relaxed": 57.7}, "the relaxed defect, in r²SCAN": {"nearest atoms' distances from it, Å (and those of their sites in the perfect crystal)": ["1 Zr at 2.47 (2.21)", "2 Zr at 2.66 (2.82)", "2 Zr at 2.67 (2.64)"], "largest move of a host atom, Å": 3.35, "distance from the site's middle, Å": 3.6, "its distance from the nearest site, which is Al's, Å": 0.75, "host atoms that moved over 1 Å": ["Al by 3.35 Å, to 0.37 Å from the nearest site, which is Zr's"], "swelling of the crystal at a fixed number of sites, Å³, from the stress": -5.2}, "search": {"starts": 3, "of which ended in this form": 1, "next lowest ends, in r²SCAN": [{"eV higher, in the large cell": 0.85, "nearest atoms": {"Al": 3, "Zr": 3}, "shortest distance, Å": 2.6}]}, "doubts": ["Some of these results are doubtful; see the notes after them."], "notes_on_the_results": {"doubts": ["Even the large cell's outer half moves by 0.03 Å (rms), where under 0.01 is usual, so the defect's resistivity and energy may depend on the cell."]}}], "where it sits": {"about": "Each place's energy over the lowest one's, in eV, with any host atom that it replaces returned to the crystal. Vibrations are left out, and this doesn't say how much dissolves. Those of the lower pairs that have a displaced host atom are left out of all this, and can be the lowest near a bound. The energies depend on the host's chemical potentials, and are given at the two outer bounds, where one of its own point defects costs nothing. A compound that forms a second phase first can stop an eV or more short of either. A functional is left out if those defects lack it, or if in it they would form by themselves. A place that is lowest at both bounds is lowest at any composition, and otherwise these don't settle it.", "at the bound that is rich in Zr": {"between the sites": {"r²SCAN": 1.4, "PBEsol": 1.12, "RPBE": 1.31}, "bound to a vacancy on the Zr site": {"r²SCAN": 3.22, "PBEsol": 2.88, "RPBE": 2.79}, "bound to a vacancy on the Al site": {"r²SCAN": 0.0, "PBEsol": 0.0, "RPBE": 0.0}}, "at the bound that is rich in Al": {"between the sites": {"r²SCAN": 0.06, "PBEsol": 0.0, "RPBE": 0.13}, "bound to a vacancy on the Zr site": {"r²SCAN": 0.54, "PBEsol": 0.62, "RPBE": 0.42}, "bound to a vacancy on the Al site": {"r²SCAN": 0.0, "PBEsol": 0.01, "RPBE": 0.0}}, "halfway between those": {"between the sites": {"r²SCAN": 0.73, "PBEsol": 0.55, "RPBE": 0.72}, "bound to a vacancy on the Zr site": {"r²SCAN": 1.88, "PBEsol": 1.75, "RPBE": 1.61}, "bound to a vacancy on the Al site": {"r²SCAN": 0.0, "PBEsol": 0.0, "RPBE": 0.0}}}, "series": ["The resistivity of Cl between the sites in conductors for wiring", "The resistivity of foreign atoms between the sites of ZrAl", "The resistivity of Cl in place of an atom in conductors for wiring", "The resistivity of foreign atoms on the Zr site of ZrAl", "The resistivity of foreign atoms on the Al site of ZrAl", "The resistivity of Cl paired with a vacancy or a displaced atom in conductors for wiring"], "structures, in r²SCAN": {"crystal": {"primitive vectors, Å": [[3.3703, 0.0, 0.0], [0.0, 0.0, 4.2747], [1.6852, -5.4522, 0.0]], "atoms, Å": ["Zr 3.3703 -1.7376 3.206", "Zr 1.6852 -3.7146 1.0687", "Al 3.3703 -4.6778 3.206", "Al 1.6852 -0.7744 1.0687"], "supercell, in primitive vectors": [[0, -4, 0], [2, -2, 2], [-4, 2, 2]]}, "Cl between the sites": {"place in the crystal, Å": [1.685, -3.383, 3.206], "nearest atoms, from there": ["Cl 0 0 0", "Zr 0 -0.372 2.388", "Zr 0 -0.372 -2.388", "Zr 1.756 1.715 0", "Zr -1.756 1.715 0", "Al 2.11 -1.365 0", "Al -2.11 -1.365 0", "Al 0 2.631 2.162", "Al 0 2.631 -2.162", "Zr 0 -3.808 0", "Al -1.716 -2.837 2.145", "Al -1.716 -2.837 -2.145", "Al 1.716 -2.837 -2.145", "Al 1.716 -2.837 2.145", "Zr 3.434 -0.295 -2.197", "Zr 3.434 -0.295 2.197", "Zr -3.434 -0.295 2.197", "Zr -3.434 -0.295 -2.197", "Al 0 4.146 0", "Al 3.431 2.632 -2.147", "Al 3.431 2.632 2.147", "Al -3.431 2.632 2.147", "Al -3.431 2.632 -2.147", "Al 1.807 -1.315 4.319", "Al 1.807 -1.315 -4.319", "Al -1.807 -1.315 4.319", "Al -1.807 -1.315 -4.319"]}, "Cl bound to a vacancy on the Zr site": {"place in the crystal, Å": [3.37, -1.738, 3.206], "nearest atoms, from there": ["Cl 0.824 -0.721 0", "Al -1.488 0.946 2.094", "Al -1.488 0.946 -2.094", "Al 1.543 1.018 -2.185", "Al 1.543 1.018 2.185", "Al -1.541 2.51 0", "Al 1.547 2.561 0", "Al -0.19 -3.111 0", "Zr 3.35 0.046 0", "Zr -3.364 0.031 0", "Zr 1.681 -2.029 -2.115", "Zr 1.681 -2.029 2.115", "Zr -1.724 -1.977 2.208", "Zr -1.724 -1.977 -2.208", "Zr 0.004 3.551 -2.226", "Zr 0.004 3.551 2.226", "Zr 0 0.011 4.363", "Zr 0 0.011 -4.363", "Al -3.307 -2.93 0", "Al 3.488 -2.972 0", "Al -0.039 -4.51 -2.158", "Al -0.039 -4.51 2.158", "Al 0.013 -2.934 4.276", "Al 0.013 -2.934 -4.276", "Zr -3.323 3.427 2.086", "Zr -3.323 3.427 -2.086"]}, "Cl bound to a vacancy on the Al site": {"place in the crystal, Å": [3.37, -4.678, 3.206], "nearest atoms, from there": ["Cl 0 0.826 0", "Al 0 -1.601 -2.116", "Al 0 -1.601 2.116", "Zr 1.676 0.931 -2.023", "Zr 1.676 0.931 2.023", "Zr -1.676 0.931 2.023", "Zr -1.676 0.931 -2.023", "Zr -1.722 -2.532 0", "Zr 1.722 -2.532 0", "Zr 0 3.262 0", "Al 3.536 -0.018 0", "Al -3.536 -0.018 0", "Al 0 0.002 4.214", "Al 0 0.002 -4.214", "Al -3.379 -1.549 2.131", "Al -3.379 -1.549 -2.131", "Al 3.379 -1.549 -2.131", "Al 3.379 -1.549 2.131", "Zr 3.428 2.942 0", "Zr -3.428 2.942 0", "Al 1.748 3.904 -2.125", "Al 1.748 3.904 2.125", "Al -1.748 3.904 2.125", "Al -1.748 3.904 -2.125", "Zr 0 -4.51 -2.143", "Zr 0 -4.51 2.143"]}, "Cl at a vacancy of Al, near Al on the Zr site": {"place of the site that lost its atom, Å": [3.37, -1.738, 3.206], "nearest atoms, from there": ["Al 0.008 -0.374 0", "Al -1.445 0.887 2.106", "Al -1.445 0.887 -2.106", "Al 1.471 0.94 -2.093", "Al 1.471 0.94 2.093", "Al -0.022 -3.048 0", "Al 1.797 2.535 0", "Zr 3.27 0.001 0", "Zr -3.28 0.021 0", "Zr 1.662 -1.988 -2.11", "Zr 1.662 -1.988 2.11", "Zr -1.674 -2.004 2.14", "Zr -1.674 -2.004 -2.14", "Cl -1.541 3.251 0", "Zr 0.011 3.554 -2.156", "Zr 0.011 3.554 2.156", "Zr 0.001 -0.017 4.408", "Zr 0.001 -0.017 -4.408", "Al -3.339 -2.945 0", "Al 3.371 -2.948 0", "Al -0.004 -4.516 -2.152", "Al -0.004 -4.516 2.152", "Zr -3.305 3.393 1.986", "Zr -3.305 3.393 -1.986", "Al 0.013 -2.949 4.277", "Al 0.013 -2.949 -4.277", "Zr -1.676 5.723 0"]}}, "run_times": ["r²SCAN relaxation of the perfect crystal in our DFT code (4 atoms): 30 s on 8 vCPUs (AMD EPYC).", "r²SCAN relaxations from several starts, without symmetry, in our DFT code, 4 runs (64 to 65 atoms): 432 to 951 s each on 16 vCPUs (AMD EPYC, Intel Xeon).", "r²SCAN search for lower electronic states in our DFT code, 4 runs (64 to 65 atoms): 422 to 982 s each on 16 vCPUs (AMD EPYC, Intel Xeon, Intel Xeon 6975P-C).", "PBEsol stresses of the perfect crystal, for its volume, in our DFT code (4 atoms): 72 s on 8 vCPUs (AMD EPYC).", "PBEsol search for lower electronic states in our DFT code, 4 runs (64 to 65 atoms): 165 to 456 s each on 16 vCPUs (AMD EPYC, Intel Xeon, Intel Xeon 6975P-C).", "RPBE stresses of the perfect crystal, for its volume, in our DFT code (4 atoms): 73 s on 8 vCPUs (AMD EPYC).", "RPBE search for lower electronic states in our DFT code, 4 runs (64 to 65 atoms): 242 to 398 s each on 16 vCPUs (AMD EPYC, AMD EPYC 9755, Intel Xeon, Intel Xeon 6975P-C).", "r²SCAN relaxation in our DFT code, 4 runs (192 to 193 atoms): 417 to 1,066 s each on 16 vCPUs (AMD EPYC, AMD EPYC 9755, Intel Xeon).", "r²SCAN residual resistivity in our DFT code, 8 runs (64 to 193 atoms): 58 to 1,050 s each on 16 vCPUs (AMD EPYC, AMD EPYC 9755, AMD EPYC 9R45, Intel Xeon, Intel Xeon 6975P-C).", "PBEsol residual resistivity in our DFT code, 2 runs (192 to 193 atoms): 554 to 743 s each on 16 vCPUs (AMD EPYC 9755, Intel Xeon 6975P-C).", "RPBE residual resistivity in our DFT code, 2 runs (192 to 193 atoms): 297 to 511 s each on 16 vCPUs (AMD EPYC, Intel Xeon 6975P-C).", "LAK stresses of the perfect crystal, for its volume, in our DFT code (4 atoms): 68 s on 8 vCPUs (AMD EPYC).", "LAK residual resistivity in our DFT code, 4 runs (192 to 193 atoms): 361 to 778 s each on 16 vCPUs (AMD EPYC, AMD EPYC 9755, Intel Xeon, Intel Xeon 6975P-C).", "r²SCAN single point on the perfect supercell in our DFT code, 2 runs (64 to 192 atoms): 23 to 115 s each on 16 vCPUs (AMD EPYC, AMD EPYC 9755).", "PBEsol single point on the perfect supercell in our DFT code (192 atoms): 64 s on 16 vCPUs (AMD EPYC).", "RPBE single point on the perfect supercell in our DFT code (192 atoms): 36 s on 16 vCPUs (AMD EPYC).", "r²SCAN stresses of the perfect crystal, for its volume, in our DFT code (4 atoms): 65 s on 8 vCPUs (AMD EPYC).", "r²SCAN residual resistivity in our DFT code, in which at least one calculation stopped for want of memory, 2 runs: 316 to 629 s each on 16 vCPUs (AMD EPYC, AMD EPYC 9755).", "r²SCAN residual resistivity in our DFT code, 2 runs (192 atoms): 26 to 27 s each on one H100.", "PBEsol residual resistivity in our DFT code, in which at least one calculation stopped for want of memory, 2 runs: 220 to 306 s each on 16 vCPUs (AMD EPYC, Intel Xeon).", "PBEsol residual resistivity in our DFT code, 2 runs (192 atoms): 22 to 25 s each on one H100.", "RPBE residual resistivity in our DFT code, in which at least one calculation stopped for want of memory, 2 runs: 278 to 554 s each on 16 vCPUs (AMD EPYC, AMD EPYC 9755).", "RPBE residual resistivity in our DFT code, 2 runs (192 atoms): 23 to 24 s each on one H100."]}